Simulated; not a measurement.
{"step": "Ir(MeCp)(chd)* + O* → Ir(cyclo[C(CH2)CHCHCHCH])(chd)* + OH*", "covered_by": "O*, 8 in the cell, or 5.0 a nm²", "abbreviations": {"MeCp": "methylcyclopentadienyl, C6H7", "chd": "1,3-cyclohexadiene, C6H8"}, "face": "Ir(111)", "about": "Part of a network of reactions for the thermal atomic layer deposition of Ir on itself. The slab was cut from the crystal at rev-vdW-DF2's lattice (a = 3.859 Å), and is 11.1 Å thick, with its lowest 67% of atoms held. In rev-vdW-DF2's tests of this slab with Cl, CO and an adatom, a finer k-mesh than the energies' moved an energy of adsorption by up to 0.02 eV (1.0%), a wider cell (where the site was the same) by 0.05 eV (2.3%), and more held layers by 0.06 eV (2.9%), where the percentages are of those energies' mean size.", "method": "Plane-wave PAW DFT in our DFT code. rev-vdW-DF2 made the structures and vibrations, from starts that learned potentials proposed, and r²SCAN+rVV10, optB88-vdW and RPBE are single points on those structures. optB88-vdW is close kin to rev-vdW-DF2, so their agreement shows little. RPBE has no dispersion, so it binds large fragments too weakly, to the slab and to each other. A star marks what is adsorbed. Energies are electronic, with no zero-point energy unless they say so. PET-MAD ran with D3 dispersion. The slab is Ir150, with its lowest 100 atoms held, in a cell of 1.61 nm² by 32.5 Å, with a dipole correction. Its k-mesh is 2×2 shifted for structures and 3×3 shifted for energies, which are extrapolated from a Gaussian smearing of 0.2 eV. Each energy had a search for lower electronic states. rev-vdW-DF2's also tested for a magnet, and the other methods have spin only where it found one. In a bond or a structure the slab's atoms are marked (s) and the layer's (l), and z is from the slab's highest atom under the layer alone. Atoms count as bonded within 1.22 times the sum of their covalent radii plus 0.1 Å, and hollows of different stacking aren't told apart. Wavenumbers are with the slab held still, so by the reduced mass the stretch of a bond to one of its atoms is too low, by up to about half where that atom is much the lighter. The layer is held still too, so the stretch of a heavy atom's bond to one of its light atoms can be several times too low. The layer's copies are spectators, and whatever the equation names is added to them. Every structure has that same count, which stay whole on the slab but are arranged anew, and its energy is taken against the layer alone, as its own search arranged it, which needn't be the lowest way. What is added can squeeze the spectators into the rest of a small cell, which can cost more than on a wide face at this coverage. Only a metal atom that is added, bare or in a complex, may bond to spectators, and not if one of its ligands is their like. Any other bond to one counts as another species, and so as another step. Whether such a layer would form, or last at a process's temperature, isn't tested here. Each reactant and product is at its lowest found, in a cell of its own with the whole layer. But Ir(MeCp)(chd)* was sought by landing the free molecule, so a lower form may lie behind a barrier. A path may pass through such a form, and the values still count from the given one.", "the_layer_alone_in_rev-vdW-DF2": {"copies_by_their_bonds": {"O to 3 Ir": 8}}, "search": "The learned potential PET-MAD began 18 scans and 40 guesses with the bonds half made, tried tops in 64 further arrangements of the spectators, and refined the lowest. DFT tried 3 of its lowest paths, and a lower one may exist. Moves between sites, of the spectators too, are taken to be faster than the step.", "known_errors": ["Against 15 barriers of small molecules on Ru, Rh, Ir and NiAl, derived from measurements (three are those of functionals that match molecular beams, one of them RPBE), the mean absolute error was 0.41 eV (46% of the mean size) in rev-vdW-DF2, 0.50 (55%) in r²SCAN+rVV10, 0.35 (39%) in optB88-vdW and 0.16 (18%) in RPBE. On average rev-vdW-DF2 put the 7 from the gas 0.56 eV (77%) too low, the 5 splittings on the surface 0.29 eV (31%) too low and the 3 recombinations 0.28 eV (22%) too high. In rev-vdW-DF2, 29 differences between them of over 0.2 eV (0.87 on average) were 58% off, and 86% had the right sign. So rev-vdW-DF2 missed our pass mark (0.2 eV and 25%, with differences under 50% off and 85% right in sign). RPBE met it. Trends between faces are barely tested. No measured case had a halogen, a precursor or a large ligand, or was on Mo or a silicide.", "In all 26 whole reactions that were checked against tabulated enthalpies (of metal halides, carbonyls and RuO₄), all four methods put the way from the gaseous precursor to the film too far uphill, by a mean 1.6 to 1.9 eV a molecule (47% to 57% of the mean size). Their spread doesn't show this error, and how it's shared among the steps is unknown.", "That check is of clean faces. Among spectators only two values were checked, water's binding among O on Ru and CO's barrier to burning among O on Rh (with 0.44 of a layer, against the measured 0.5), and the mean absolute error was 0.18 eV (20% of the mean size) in rev-vdW-DF2, 0.33 (37%) in r²SCAN+rVV10, 0.18 (21%) in optB88-vdW and 0.27 (30%) in RPBE. These are too few for a pass.", "A lower arrangement may exist. A fragment that is no step's reactant has seldom had such a start.", "Of 161 random states and tops on covered faces, a search twice as long from another seed found one lower by over 0.1 eV for 29 (18%), by 1.12 eV at most, and only a higher one for 25. It found one for 1 of the 2 that had none.", "In 14 random cases with no spin in the narrower cells, VASP's r²SCAN+rVV10 gave the saddles' heights over their two ends within 0.008 eV of this program's on average (1.0% of their mean size), and 0.04 eV at worst."], "outcome": "The top is a saddle that was converged on DFT's forces, with a negative curvature along its mode. DFT relaxations from its two sides gave the structures before and after it. Those could stop at 0.05 eV/Å, so either may be a shelf and no true minimum.", "top_above_the_reactants_eV": {"covered": {"rev-vdW-DF2": 1.23, "r²SCAN+rVV10": 1.23, "optB88-vdW": 1.35, "RPBE": 1.46, "range": "0.23 eV, 17% of their mean size (0.12 eV without RPBE)"}, "clean": {"rev-vdW-DF2": 0.97, "r²SCAN+rVV10": 1.07, "optB88-vdW": 1.07, "RPBE": 1.07}}, "rise_of_the_top_from_the_clean_face_eV": {"rev-vdW-DF2": 0.38, "r²SCAN+rVV10": 0.28, "optB88-vdW": 0.35, "RPBE": 0.57, "range": "0.29 eV, 73% of their mean size (0.10 eV without RPBE)", "signs": "agree"}, "rates": {"about": "By transition-state theory, at kT/h over the highest in free energy of the top and the two sides, with no tunnelling, diffusion or count of equivalent paths. Where two fragments meet, a constant is per site, and is to be multiplied by both coverages. The adsorbate's atoms vibrate harmonically on a rigid slab, with imaginary modes and those under 50 cm⁻¹ raised to that, which understates the entropy of what is loosely bound. They leave out the layer's own vibrations and the entropy of its arrangements. The products apart have no energy here, so no rise to them is counted.", "°C": [200, 300, 400], "forward": {"rev-vdW-DF2_zero_point_change_to_the_top_eV": -0.12, "rev-vdW-DF2_prefactor_over_the_top_at_300_°C_per_s": "1.5e+12", "log10_rate_constant_per_s": {"rev-vdW-DF2": [0.4, 2.5, 3.9], "r²SCAN+rVV10": [0.4, 2.4, 3.9], "optB88-vdW": [-0.9, 1.4, 3.0], "RPBE": [-2.1, 0.4, 2.2], "range": [2.5, 2.1, 1.7], "range_without_RPBE": [1.3, 1.1, 0.9]}}}, "in_rev-vdW-DF2": {"apart": {"Ir(MeCp)(chd)*": "C to 1 Ir", "O*": "O to 3 Ir"}, "along_the_path": {"before": {"eV_against_the_top_on_the_structures_mesh": -0.53, "parting_C2–H3_Å": 1.09, "forming_H3–O29_Å": 2.32, "bonded": "C to 1 Ir (×3); O to 3 Ir"}, "top": {"eV_against_the_top_on_the_structures_mesh": 0.0, "parting_C2–H3_Å": 1.33, "forming_H3–O29_Å": 1.26, "bonded": "C to 1 Ir (×3); O to 3 Ir"}, "after": {"eV_against_the_top_on_the_structures_mesh": -0.35, "parting_C2–H3_Å": 1.99, "forming_H3–O29_Å": 0.99, "bonded": "C to 1 Ir (×3); O to 3 Ir"}}, "at_the_top": {"bonds_to_the_slab_Å": {"C7–Ir(s)": [2.18], "C9–Ir(s)": [2.13], "C11–Ir(s)": [2.19], "O29–Ir(s)": [2.08, 2.14, 2.15]}, "own_bonds_Å": {"Ir1–C2": 2.33, "C2–H3": 1.33, "Ir1–C6": 2.11, "C2–C6": 1.46, "C6–C7": 1.49, "C7–C9": 1.52, "C9–C11": 1.51, "Ir1–C13": 2.21, "C6–C13": 1.43, "C11–C13": 1.49, "Ir1–C15": 2.15, "Ir1–C17": 2.1, "C15–C17": 1.45, "Ir1–C19": 2.13, "C17–C19": 1.43, "C19–C21": 1.51, "C21–C24": 1.55, "Ir1–C27": 2.2, "C15–C27": 1.41, "C24–C27": 1.51, "H3–O29": 1.26}, "bader_charge_e": -0.42, "bader_charges_e": {"Ir1": 0.44, "C2": -0.3, "C6": -0.1, "C7": -0.09, "C9": -0.09, "C11": -0.08, "C13": -0.11, "C15": -0.1, "C17": -0.09, "C19": -0.05, "C21": 0.06, "C24": 0.06, "C27": -0.07, "O29": -0.89}, "work_function_eV": {"the_layer_alone": 6.11, "with_it": 4.18}, "wavenumbers_cm-1": "1026i 22 37 50 58 74 85 124 148 178 193 221 301 319 321 325 396 398 404 440 448 495 508 569 577 590 607 613 643 672 744 776 815 827 850 855 866 870 880 884 896 910 925 928 950 962 982 993 994 1003 1046 1054 1112 1132 1144 1171 1179 1199 1212 1227 1233 1249 1262 1290 1303 1325 1384 1384 1408 1419 1428 1445 1462 2912 2924 2925 2941 2967 2988 3010 3012 3059 3060 3068 3070 3088 3099", "to_the_nearest_spectators_Å": ["H14–O(l) 2.44", "H12–O(l) 2.99", "C9–O(l) 3.63"], "structure_Å": "Ir1 0.00 0.00 4.78; C2 0.64 1.80 3.43; H3 1.33 2.30 2.41; H4 -0.05 2.61 3.68; H5 1.55 1.70 4.05; C6 0.10 0.61 2.77; C7 -1.19 0.50 2.04; H8 -2.01 1.12 2.42; C9 -1.47 -0.99 1.91; H10 -2.26 -1.39 2.57; C11 -0.09 -1.61 2.03; H12 -0.06 -2.67 2.34; C13 0.74 -0.67 2.81; H14 1.82 -0.80 2.92; C15 -1.00 -0.11 6.67; H16 -1.95 0.42 6.77; C17 -0.95 -1.40 6.02; H18 -1.86 -1.90 5.66; C19 0.37 -1.88 5.73; H20 0.45 -2.75 5.07; C21 1.50 -1.67 6.71; H22 2.46 -1.85 6.19; H23 1.43 -2.45 7.49; C24 1.47 -0.26 7.33; H25 1.49 -0.32 8.44; H26 2.37 0.31 7.04; C27 0.24 0.52 6.91; H28 0.22 1.57 7.19; O29 1.86 2.60 1.31; Ir(s) -0.85 0.99 -0.06; Ir(s) -2.15 -1.38 -0.07; Ir(s) 0.55 -1.47 -0.05; Ir(s) 0.56 3.34 -0.14; Ir(s) 1.86 0.92 -0.03; Ir(s) 3.28 3.37 -0.12; O(l) 3.32 0.14 1.25; O(l) -2.14 -4.50 1.22; O(l) -4.85 0.14 1.24"}}, "notes": ["Some of the clean face's values are from a cell of another width."], "run_times": ["a search for a fragment's layers with the learned potential PET-MAD (179 atoms): 2,130 s on 16 vCPUs (AMD EPYC).", "anneals by molecular dynamics, and relaxations with a learned potential, and not DFT (158 atoms): 141 s on one shared H100.", "relaxations with a learned potential, and not DFT (158 atoms): 1 s on one shared H100.", "rev-vdW-DF2 relaxation of a slab in our DFT code, 4 runs (158 atoms): 162 to 243 s each on 16 vCPUs (AMD EPYC).", "a run of our DFT code that needed more memory, 3 runs (158 to 187 atoms): 204 to 324 s each on 16 vCPUs (AMD EPYC).", "rev-vdW-DF2 single point on a slab in our DFT code, with a search for lower electronic states, 3 runs (158 to 187 atoms): 683 to 2,726 s each on 32 vCPUs (AMD EPYC, Intel Xeon).", "a search for a fragment's poses with the learned potential PET-MAD (178 atoms): 1,003 s on 16 vCPUs (AMD EPYC).", "a search for a step's saddles with the learned potential PET-MAD, 2 runs (179 to 187 atoms): 2,559 to 5,070 s each on 16 vCPUs (AMD EPYC).", "a search for a fragment's poses among spectators with the learned potential PET-MAD (186 atoms): 926 s on 16 vCPUs (Intel Xeon).", "rev-vdW-DF2 search for a saddle and its ends in our DFT code, with the learned potential PET-MAD choosing the steps (187 atoms): 4,757 s on 16 vCPUs (AMD EPYC).", "r²SCAN+rVV10 single point on a slab in our DFT code, with a search for lower electronic states, 2 runs (158 to 187 atoms): 733 to 1,217 s each on 16 vCPUs (AMD EPYC).", "optB88-vdW single point on a slab in our DFT code, with a search for lower electronic states, 2 runs (158 to 187 atoms): 217 to 1,004 s each on 16 vCPUs (AMD EPYC, Intel Xeon).", "RPBE single point on a slab in our DFT code, with a search for lower electronic states, 2 runs (158 to 187 atoms): 166 to 309 s each on 16 vCPUs (AMD EPYC).", "rev-vdW-DF2 single point on a slab in our DFT code, with a search for lower electronic states (158 atoms): 92 s on 16 vCPUs (AMD EPYC).", "rev-vdW-DF2 force constants of an adsorbate by finite differences in our DFT code, 5 runs (187 atoms): 2,147 to 4,374 s each on 16 vCPUs (AMD EPYC, Intel Xeon)."]}